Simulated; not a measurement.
{"formula": "MnTiS4", "space_group": "P2/m", "property": "relaxed structure and formation energy", "method": {"name": "r²SCAN+rVV10", "program": "dft", "known_error": "On layered crystals in our tests, it missed measured formation enthalpies by 0.08 eV per atom and volumes by 1.9% on average. Its competing phases and elements may have used any of our builds. Put on one zero, their energies agreed within 0.13 meV per atom in nine of ten, but about one magnetic run in fifty ended in another state."}, "notes": ["A learned potential took the relaxation's first steps, and DFT finished it. No distortion of lower symmetry was looked for, except any that an order of spins or orbitals brings, so the crystal may be unstable against one.", "The hull is built from a list of measured and predicted phases of these elements, in the same method. Most of those were relaxed by a learned potential and then loosely by DFT, which in a few left the potential's cell as it was.", "In our tests the cohesive energies of 22 transition metals missed by 0.4 eV per atom on average, and a compound carries its elements' errors in proportion.", "A label such as S1 counts that element's sites, in the structure's order.", "Our list of phases has no other structure of this formula, so none was compared.", "Its gap is called direct or indirect in the zone of the magnetic cell, which is twice as large as the crystal's primitive cell and folds its bands.", "r²SCAN+rVV10 can choose the wrong magnetic order, or give one to a crystal that really has none."], "caution": "Some of these results are doubtful; see the notes after them.", "structure": {"cell": {"a": 5.798, "b": 3.379, "c": 5.728, "beta": 90.51}, "sites": [["Mn", "1a", 0, 0, 0], ["Ti", "1e", 0.5, 0.5, 0], ["S", "2m", 0.3246, 0, 0.7556], ["S", "2n", 0.1581, 0.5, 0.2361]], "relaxed_in": "r²SCAN+rVV10", "before_relaxation": {"source": "a calculated one from the Alexandria database", "space_group": "P2/m", "cell": {"a": 5.746, "b": 3.359, "c": 6.458, "beta": 90.28}, "sites": [["Mn", "1a", 0, 0, 0], ["Ti", "1e", 0.5, 0.5, 0], ["S", "2m", 0.3243, 0, 0.7792], ["S", "2n", 0.1557, 0.5, 0.2138]]}}, "values": {"formation_energy_eV_per_atom": -1.131, "energy_above_hull_meV_per_atom": 26, "cohesive_energy_eV_per_atom": 4.58, "band_gap_eV": 0.19, "gap_is_direct": false, "least_direct_gap_eV": 0.38, "density_g_per_cm3": 3.42, "volume_Å3_per_atom": 18.71, "magnetic_order": "antiferromagnetic", "kind_of_order_is_decided_in_this_method": true, "net_moment_μB_per_formula_unit": 0.0, "dimensions_of_bonding": 2, "is_polar": false, "nearest_neighbours_Å": {"Mn–S": 2.35, "Ti–S": 2.41}, "neighbours": {"Mn": "6 S (4 at 2.35 and 2 at 2.36 Å) [MnS₆ octahedron]", "Ti": "6 S at 2.41 Å [TiS₆ octahedron]", "S1": "1 Mn at 2.36 Å and 2 Ti at 2.41 Å", "S2": "2 Mn at 2.35 Å and 1 Ti at 2.41 Å"}, "shortest_distances_of_other_pairs_Å": {"Mn–Ti": 3.36, "Mn–Mn": 3.38, "Ti–Ti": 3.38}, "lowest_mixture_of_other_formulas": [{"formula": "MnS2", "space_group": "P-3m1", "share_of_atoms": 0.5, "formation_energy_eV_per_atom": -0.8, "structure_is_by_analogy": true}, {"formula": "TiS2", "space_group": "P-3m1", "share_of_atoms": 0.5, "formation_energy_eV_per_atom": -1.515, "structure_is_from": "the Materials Project"}], "energy_above_that_mixture_meV_per_atom": 26}, "notes_on_the_results": {"notes": ["Through its 6 S, Mn shares edges with 2 Mn and 4 Ti. Through its 6 S, Ti shares edges with 4 Mn and 2 Ti.", "The strongest bonds, judged by their lengths, form layers, and the shortest contact between those is S–S at 3.55 Å.", "The formation energy is relative to antiferromagnetic δ-Mn (lower in r²SCAN+rVV10 than its usual form), ω-Ti (lower in r²SCAN+rVV10 than its usual form) and orthorhombic S₈.", "Calculated moments can open a gap as narrow as this crystal's in one that is really a metal, as r²SCAN's do in TaSe₂, though a real gap may also be wider."]}, "run_times": {"relaxation_and_ground_state": ["The learned potential PET-OMat, first guess at the structure, which DFT may not use (6 atoms): 13 s on 4 vCPUs (Intel Xeon).", "r²SCAN+rVV10 single point, 2 runs (6 atoms): 9 s (400 k-points, light settings) and 12 s (72 k-points, spin-polarised) on 4 vCPUs.", "r²SCAN+rVV10 single point, 17 runs (spin-polarised): from 6 s (6 atoms, 384 k-points) to 22 s (24 atoms, 100 k-points, light settings) on 16 vCPUs (AMD EPYC), summing to 2.5 min.", "r²SCAN+rVV10 relaxation, 4 runs (spin-polarised): from 9 s (6 atoms, 168 k-points, 4 steps) to 20 s (6 atoms, 320 k-points, 9 steps) on 16 vCPUs (AMD EPYC), summing to 61 s.", "r²SCAN+rVV10 single point with band energies, 4 runs (12 atoms, 360 k-points, spin-polarised): from 20 s (bands at 10 k-points) to 26 s (bands at 35 k-points) on 16 vCPUs (AMD EPYC), summing to 96 s.", "Together these used 85 vCPU-minutes."]}}